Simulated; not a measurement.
{"formula": "CaLu2O4", "space_group": "Fd-3m", "property": "Seebeck coefficient against doping and temperature", "of": {"carriers": "electrons"}, "method": {"name": "Boltzmann equation at a constant relaxation time, on r²SCAN's bands with spin–orbit coupling", "program": "The DFT code and BoltzTraP2 26.3.1", "known_error": "In our only tests with gaps over 1 eV in r²SCAN, on three oxides and TiCoSb, whose gaps reach 2.2 eV, it fell short of all 14 measured coefficients, typically by a third."}, "notes": ["BoltzTraP2 interpolated the bands from 39 k-points that symmetry leaves distinct, and misses further points near the edges by about 1 meV.", "Each mass is that of one parabolic band with as many electrons and the same conductivity or Seebeck coefficient.", "While one sign of carrier conducts, the coefficient depends on how the relaxation time changes with energy, and not on its length. The second set of values has scattering in proportion to the density of states, which in doped crystals missed measurements by more, nearly always falling short, and sometimes had the wrong sign.", "Doping only moves the Fermi level in the static crystal's bands, which is crude at 10²¹ per cm³. Phonon drag and polarons are left out, and whether the crystal can be so doped or so heated isn't calculated.", "The remaining notes are on the crystal's structure and ground state.", "The gap in r²SCAN is typically 20 to 30% too narrow, by our tests."], "caution": "Some of these results are doubtful; see the notes after them.", "structure": {"origin_choice": 2, "cell": {"a": 9.426}, "sites": [["Ca", "8a", 0.125, 0.125, 0.125], ["Lu", "16d", 0.5, 0.5, 0.5], ["O", "32e", 0.2638, 0.2638, 0.2638]], "relaxed_in": "r²SCAN", "starting_structure": "a calculated one from the Open Quantum Materials Database"}, "values": {"net_doping_per_cm3": [1e+18, 1e+19, 1e+20, 1e+21], "seebeck_coefficient_microvolt_per_K": {"300 K": [-380, -192, -58, null], "600 K": [-471, -276, -110, null], "900 K": [-528, -332, -156, null]}, "seebeck_coefficient_with_scattering_by_density_of_states_microvolt_per_K": {"300 K": [-330, -149, -34, null], "600 K": [-420, -227, -69, null], "900 K": [-470, -275, -98, null]}, "conductivity_over_relaxation_time_1e18_per_ohm_m_s": {"300 K": [0.066, 0.66, 6.1, null], "600 K": [0.064, 0.63, 6.0, null], "900 K": [0.061, 0.6, 5.7, null]}, "fermi_level_above_the_conduction_band_bottom_eV": {"300 K": [-0.05, 0.02, 0.18, null], "600 K": [-0.15, -0.03, 0.17, null], "900 K": [-0.28, -0.1, 0.14, null]}, "conductivity_mass_in_electron_masses": {"300 K": [0.42, 0.43, 0.46, null], "600 K": [0.44, 0.45, 0.47, null], "900 K": [0.46, 0.47, 0.49, null]}, "seebeck_mass_in_electron_masses": {"300 K": [0.41, 0.41, 0.42, null], "600 K": [0.42, 0.42, 0.43, null], "900 K": [0.44, 0.44, 0.46, null]}, "highest_power_factor_over_relaxation_time_1e10_W_per_m_K2_s": {"300 K": 2.8, "600 K": 11, "900 K": 24}, "doping_at_that_power_factor_per_cm3": {"300 K": 6e+20, "600 K": 6e+20, "900 K": 7e+20}, "seebeck_coefficient_at_that_power_factor_microvolt_per_K": {"300 K": -31, "600 K": -61, "900 K": -87}, "with_a_coefficient_of_at_least_100_microvolt_per_K": {"highest_power_factor_over_relaxation_time_1e10_W_per_m_K2_s": {"300 K": 2.6, "600 K": 7.3, "900 K": 17}, "doping_at_that_power_factor_per_cm3": {"300 K": 2e+19, "600 K": 7e+19, "900 K": 3e+20}, "seebeck_coefficient_at_that_power_factor_microvolt_per_K": {"300 K": -130, "600 K": -135, "900 K": -101}}, "gap_of_these_bands_eV": 3.95}, "ground_state": {"method": "r²SCAN", "program": "dft", "energy_above_hull_meV_per_atom": 36, "magnetic_order": "none"}, "notes_on_the_results": {"notes": ["The bands have a gap of 3.95 eV, against a gap of 4.24 eV without spin–orbit coupling.", "Within 0.3 eV of their bottom, the conduction bands have minima at Γ (one valley).", "A null Seebeck coefficient at one doping is where the Fermi level would lie over 0.5 eV beyond the gap, which wasn't calculated.", "The highest power factor is sought among the dopings of 10¹⁷ to 10²¹ per cm³ that give the coefficient the carriers' own sign, and leave the Fermi level within 0.5 eV of the gap. At 300, 600 and 900 K it is still rising at one of those limits. At 300, 600 and 900 K its coefficient is under 100 μV/K in size, so the carriers' own conduction of heat would leave a poor thermoelectric."]}, "run_times": {"this_property": ["r²SCAN+SOC single point with band energies, 3 runs (14 atoms, 4×4×4 k-mesh): from 5 s (bands at 10 k-points) to 23 s (bands at 16 k-points) on 16 vCPUs, summing to 40 s.", "BoltzTraP2, band interpolation and Boltzmann transport (14 atoms, 21 bands, 39 irreducible k-points): 10 s on 4 vCPUs (AMD EPYC).", "BoltzTraP2, band interpolation and search for valleys (14 atoms, 21 bands, 39 irreducible k-points): 4 s on 4 vCPUs (AMD EPYC).", "Together these used 12 vCPU-minutes."]}}